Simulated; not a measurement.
{"formula": "Zr3AuAl3Si2", "space_group": "P-62m", "property": "Mössbauer parameters", "of": {"nucleus": "197Au"}, "method": {"name": "r²SCAN", "program": "dft", "known_error": "Those of linear gold(I) were 11 to 38% too small, and those of square-planar gold(III) up to 1.9 mm/s off, most of all where the measured one is near zero."}, "notes": ["Spin–orbit coupling is left out, which can move the gradients at and beside Au. In our tests it moved some heavy elements' by next to nothing, and Bi's in Bi₂Se₃ by over half.", "The line was fitted to shifts from −1.47 to +2.45 mm/s, so one outside that range may be further off."], "values": {"sites": {"Au": {"isomer_shift_mm_per_s": null, "quadrupole_splitting_mm_per_s": -0.29, "Vzz_1e21_V_per_m2": -2.74, "asymmetry": 0, "Vzz_axis": "along c"}}}, "structure": {"cell": {"a": 6.87, "c": 3.821}, "sites": [["Zr", "3f", 0.4048, 0, 0], ["Au", "1a", 0, 0, 0], ["Al", "3g", 0.7399, 0, 0.5], ["Si", "2d", "1/3", "2/3", 0.5]], "relaxed_in": "r²SCAN", "starting_structure": "a calculated one from the Alexandria database"}, "ground_state": {"method": "r²SCAN", "program": "dft", "energy_above_hull_meV_per_atom": 96, "magnetic_order": "none"}, "notes_on_the_results": {"notes": ["The parameters are for atoms at rest. Velocities are for the γ ray of 77.3 keV. The splitting has the sign of eQVzz, for the ground level's tabulated quadrupole moment Q of +547 mb (Stone, IAEA, INDC(NDS)-0833, 2021).", "At Au the isomer shift comes out as +6.62 mm/s.", "By Löwdin's projections in the DFT code, Au's d orbitals hold 9.49 electrons, and dxy + dx²−y² − (dxz + dyz)/2 − dz² is −0.02, with z along the axis of Vzz. These counts move charge from anions to cations, so they compare only between sites with like neighbours, and to about 0.03 electron. A positive imbalance makes Vzz more positive, but uneven p orbitals, which aren't counted, often outweigh it.", "The isomer shift is against a source in Pt, from the density at the nucleus by a straight line that is fitted to the measured shifts of 12 sites. It misses those by nearly a fifth of their range, so the shift isn't given as a value."]}, "run_times": {"this_property": ["r²SCAN single point with electric field gradients (9 atoms, 3,024 k-points): 98 s on 4 vCPUs (Intel Xeon).", "r²SCAN single point with electric field gradients on a coarser k-mesh as a check (9 atoms, 1,700 k-points): 28 s on 4 vCPUs (Intel Xeon).", "r²SCAN single point (9 atoms, 637 k-points, spin-polarised): 98 s on 4 vCPUs (Intel Xeon).", "Together these used 15 vCPU-minutes."]}}